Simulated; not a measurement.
{"formula": "Fe11Co5", "space_group": "P4/mmm", "property": "magnetic moments under pressure", "method": {"name": "r²SCAN, from cells of slightly less and more volume with the shape and atoms relaxed, at 0 K", "program": "dft", "known_error": "In our tests of r²SCAN on three strongly magnetic metals, the net moment's fall with pressure was within 12% of the measured one in two of them, but three times too small in YFe₂, and in 29 crystals whose d ln m/d ln V was 1 or more, another meta-GGA found no magnetic order in half, and typically differed by a factor of two in the rest."}, "notes": ["The remaining notes are on the crystal's structure and ground state.", "r²SCAN puts the magnetic metals Cr, Fe and Co too low in energy beside many of their compounds, so one that has been made can seem unstable, most of all where that element is among its competing phases.", "r²SCAN can give a metal moments that are too large, or that the real one lacks, and can choose the wrong order."], "structure": {"cell": {"a": 5.686, "c": 5.662}, "sites": [["Fe", "1a", 0, 0, 0], ["Fe", "1b", 0, 0, 0.5], ["Fe", "1c", 0.5, 0.5, 0], ["Fe", "8r", 0.2513, 0.2513, 0.2507], ["Co", "1d", 0.5, 0.5, 0.5], ["Co", "2e", 0, 0.5, 0.5], ["Co", "2f", 0, 0.5, 0]], "relaxed_in": "r²SCAN", "starting_structure": "a calculated one from the Open Quantum Materials Database"}, "values": {"log_moment_slope_with_log_volume": 0.51, "hydrostatic_bulk_modulus_GPa": 190}, "ground_state": {"method": "r²SCAN", "program": "dft", "energy_above_hull_meV_per_atom": 4, "magnetic_order": "ferromagnetic"}, "notes_on_the_results": {"notes": ["With 2% less and more volume (steps of 0.02 in ln V), and the shape and atoms relaxed, in the same magnetic order, the pressure changes by +3.96 and −3.65 GPa, which is a bulk modulus of 190 GPa. Each 1% of volume changes a by 0.33% and c by 0.34%.", "The integral of the spin density's size, which is 2.73 μB per atom, changes by −1.06% when squeezed and by +0.98% when stretched, so d ln m/d ln V is 0.51. The net moment changes by −0.339 and +0.302 μB per formula unit."]}, "run_times": {"this_property": ["r²SCAN relaxation in a fixed cell, 5 runs (16 atoms, 432 k-points, spin-polarised): from 25 s (1 step) to 39 s (3 steps) on 16 vCPUs (AMD EPYC), summing to 2.7 min."]}}